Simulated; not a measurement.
{"material": "amorphous Si₅₉Al₄₁ oxynitride with 59% N", "nominal_atomic_percent": {"Al": 17.18, "N": 34.27, "O": 23.82, "Si": 24.73}, "how_its_cells_were_made": "The learned potential PET-MAD-S 1.6 cooled 6 melts of about 105 atoms (starting temperature 3800 to 4100 K) at 83 to 90 K/ps, with its pressure corrected to DFT's, to 45% of their starting temperature, and then to 300 K in a few ps. VASP, in r²SCAN+rVV10 without spin, then relaxed each glass's atoms and volume at 0 K. Springs kept the hot anions from pairing. So fast a quench leaves more disorder than a real glass has, and the composition may really crystallise or unmix.", "cell": "Number 4 of 6. One cell's values scatter about the glass's.", "atoms_in_the_cell": {"Al": 18, "N": 36, "O": 25, "Si": 26}, "structure": {"method": "A learned potential's quench, last relaxed in r²SCAN+rVV10 by our DFT code.", "cubic_cell_side_angstrom": 10.558, "positions_angstrom": {"Al": [[10.45, 3.32, 8.96], [7.73, 1.7, 1.36], [7.2, 9.66, 2.47], [4.4, 0.39, 9.3], [0.7, 4.57, 3.64], [3.86, 8.74, 0.87], [5.15, 5.65, 1.53], [9.91, 0.78, 7.32], [6.52, 9.72, 10.5], [1.65, 5.79, 7.72], [2.95, 3.08, 8.75], [4.77, 0.66, 1.8], [0.19, 2.18, 2.99], [8.48, 4.06, 4.59], [7.12, 10.52, 7.53], [3.59, 4.44, 5.86], [1.14, 4.04, 0.74], [3.22, 8.55, 8.05]], "N": [[6.92, 5.55, 0.72], [6.98, 10.02, 4.41], [1.08, 5.92, 0.71], [3.1, 1.22, 8.41], [5.17, 1.47, 5.19], [1.49, 3.22, 9.79], [0.51, 6.86, 6.39], [4.65, 8.21, 4.63], [7.38, 4.31, 8.65], [6.44, 1.25, 2.52], [2.53, 1.74, 5.8], [7.34, 2.66, 4.88], [1.65, 3.45, 2.43], [10.54, 5.32, 8.43], [5.51, 9.53, 1.45], [4.67, 3.74, 9.25], [8.69, 9.67, 8.55], [7.56, 7.77, 2.21], [2.22, 8.41, 1.87], [8.0, 0.02, 0.6], [9.12, 1.71, 8.97], [4.51, 3.93, 1.47], [6.75, 1.84, 7.48], [0.83, 10.19, 7.07], [3.47, 9.7, 6.68], [3.18, 10.36, 3.88], [5.33, 4.14, 6.57], [9.03, 10.08, 3.05], [7.02, 2.82, 0.05], [9.52, 4.32, 0.02], [3.14, 6.14, 5.27], [6.89, 7.99, 9.87], [0.89, 6.33, 3.48], [1.74, 8.48, 4.95], [4.22, 8.92, 9.51], [9.17, 7.17, 10.25]], "O": [[5.34, 6.29, 8.42], [1.21, 4.06, 5.26], [0.88, 0.4, 2.42], [7.14, 7.44, 4.91], [9.08, 4.87, 6.05], [7.98, 5.34, 3.56], [3.18, 10.5, 1.19], [8.65, 0.39, 6.13], [6.33, 9.12, 6.82], [9.81, 3.65, 3.46], [0.23, 2.41, 7.17], [8.58, 7.1, 7.58], [9.52, 1.75, 1.73], [4.73, 1.51, 0.19], [3.73, 1.83, 2.87], [2.65, 4.34, 7.41], [10.43, 10.3, 0.18], [6.12, 0.07, 9.07], [2.47, 7.11, 8.39], [3.37, 6.25, 2.56], [5.59, 6.13, 3.28], [4.6, 6.97, 0.44], [0.17, 1.63, 4.66], [9.62, 8.81, 5.36], [3.75, 3.82, 4.2]], "Si": [[1.74, 6.79, 2.06], [7.7, 7.07, 0.68], [5.2, 3.08, 0.14], [9.65, 5.97, 7.04], [9.9, 0.08, 1.72], [5.68, 4.65, 8.19], [4.17, 6.67, 4.01], [8.42, 8.0, 8.91], [1.01, 2.52, 5.71], [3.28, 9.16, 5.08], [5.25, 7.44, 9.56], [1.56, 6.79, 4.97], [9.1, 0.15, 9.84], [8.75, 10.02, 4.72], [3.4, 3.44, 2.67], [6.19, 8.72, 5.27], [10.29, 5.85, 10.17], [7.81, 4.42, 10.39], [0.51, 8.77, 6.1], [3.63, 1.35, 4.52], [7.22, 6.69, 3.48], [2.24, 10.01, 2.44], [6.56, 1.3, 4.18], [7.52, 2.55, 8.76], [2.45, 0.48, 7.06], [6.11, 2.67, 6.12]]}}, "density": {"method": "The volume that VASP's r²SCAN+rVV10 gave after the learned potential's quench.", "known_error": "It was 4% from the measured density (root mean square) in 45 oxide glasses and dense films.", "g_per_cm3": 2.99}, "thermal_conductivity": {"method": "Calculated by the harmonic theory of Allen and Feldman, in r²SCAN+rVV10 without spin, by our plane-wave PAW DFT code. That relaxed the cell's atoms again at its volume, to 0.003 eV/Å, and found its force constants by perturbation theory, at 500 eV and Γ. They were interpolated to 4×4×4 wavevectors, with the long-ranged forces of the Born charges. A mode's diffusivity sums its couplings to the others by the heat flux, and we gave that sum's delta function a Gaussian's standard deviation of 1.6 meV, which is four spacings of the lower half of the modes. The modes have Bose–Einstein statistics, and the structure is frozen at every temperature. Anharmonicity, the long free paths of sound waves, any electrons' heat and a film's interfaces are left out.", "known_error": "It usually reads low, and it failed its check on films. For about 55 bulk oxide glasses at room temperature, it gave a median 0.8 of the measured value, and 0.65 to 1.1 for eight in ten. About a quarter of those were measured as diffusivities, which we multiplied by our own heat capacities. For 19 oxide and nitride films the median was 0.8 too, but that range was 0.5 to 1.6, and it predicted the changes between one laboratory's films no better than assuming none. In–Zn and In–Ga–Zn oxides read 0.45 to 0.75, and no oxide of Hf or Zr could be checked. Other temperatures are nearly unchecked, and the cold values can be much lower still, as Si₃N₄'s was at 100 K.", "cautions": ["Some of these results are doubtful; see the notes after them."], "at_300_k_w_per_m_k": 1.3, "along_x_y_and_z_at_300_k_w_per_m_k": [1.21, 1.33, 1.35], "by_temperature_w_per_m_k": {"100 K": 0.484, "150 K": 0.777, "200 K": 1.0, "250 K": 1.17, "300 K": 1.3, "400 K": 1.47, "500 K": 1.57, "600 K": 1.64}, "notes_on_the_results": {"cautions": ["In this cell, halving or doubling the Gaussian changes the value at 100 K by 10%."]}}, "dielectric_response": {"method": "Perturbation theory in r²SCAN+rVV10 by our DFT code, on a shifted 2×2×2 mesh, with the ions' part from the harmonic modes at Γ. One soft mode can dominate that part in a cell.", "known_error": "These weren't themselves checked against measurements. In 356 oxide cells both constants were a median 2% above those of a method in VASP, whose static constant erred by about 25% against measured oxides. That one was 1.6 to 1.8 times too high for five of nine films with much La or Zr, and only 0.4 to 0.6 of the four highest measured constants, those of Nb₂O₅, SrTa₂O₆, LaLuO₃ and a bismuth borate.", "electronic_dielectric_constant": 3.51, "static_dielectric_constant": 8.97, "mean_born_charges_e": {"Al": 2.8, "N": -2.33, "O": -1.97, "Si": 3.18}}, "run_times": ["r²SCAN+rVV10 relaxation, perturbation theory with a field and Allen–Feldman sums in our DFT code (105 atoms): 362 s on 16 vCPUs (AMD EPYC)."]}